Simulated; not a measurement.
{"material": "MnAs on ZnO(10-10)", "family": "contacts to zinc oxide and gallium oxide", "design": {"semiconductor": "ZnO", "face": "(10-10)", "contact": "MnAs"}, "method": "Our DFT code. The contact is strained by up to 7% to fit the semiconductor's face, in up to eight orientations. For each, the learned potential PET-MAD searches where the two crystals end and how their outer atoms lie. Cells are ranked by its interface energy plus its energy for straining 1 nm of the contact. The lowest four, of those within 0.4 J/m² of the lowest, are relaxed in r²SCAN with PAW at 480 eV. Each alternates semiconductor and contact, with no vacuum and two interfaces, which are searched separately. Unless the face is polar, its barrier is the mean of the two. The electrostatic potential in the semiconductor's middle places the bulk's HSE06 band edges against r²SCAN's Fermi level, and the result is the mean over the cells. A cell's k-mesh is shifted to leave out the zone's centre and its other high-symmetry points, so that r²SCAN's narrow gap holds the Fermi level back less. VASP supplied the edges' small steps from the k-mesh to the true extrema, and the valence edge's rise by spin–orbit coupling.", "check_against_measurements": {"summary": "This method failed its comparison with measurements on such contacts. Against published electron barriers of 28 contacts on ZnO and β-Ga₂O₃, it was 0.57 eV off (root mean square), and 0.28 eV too low on average. The difference between two contacts was 0.75 eV off, which is worse than the 0.25 eV of predicting none, as it makes barriers vary with the metal far more than measured ones do. Compounds and interface energies are unchecked. That comparison came before the search was made to favour stoichiometric faces, and a rerun of most of its cases was still worse than predicting none. The calculated gaps of ZnO and β-Ga₂O₃ are only 2.50 and 4.19 eV, against a measured 3.35 (as quoted in Allen's thesis, University of Canterbury, 2008) and 4.88 (as quoted by Mock et al., Physical Review B 96, 245205, 2017), so hole barriers are probably too low. So these values are this method's, and aren't known to be a real contact's.", "properties": {}}, "no_result": "1 of its 1 cells gave no result, as their electrons didn't reach self-consistency, their distances or energies were impossible, or their runs were lost.", "run_times": ["structure search with the learned potential PET-MAD (182 atoms): 962 s on 16 vCPUs (AMD EPYC)."]}